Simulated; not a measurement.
{"material": "amorphous Al₀.₆Mg₀.₄O₁.₃ on monolayer WS₂", "family": "amorphous insulators on monolayer channels", "design": {"channel": "WS2", "host": "Al", "guest": "Mg", "share": 0.4, "nitrogen": 0}, "what": "one periodic stack of amorphous Al₀.₆Mg₀.₄O₁.₃ and monolayer WS₂, with two interfaces", "formula": "Al36Mg24W12H8O82S24", "method": "A stack is periodic, with one perfect trigonal prismatic sheet of 12 formula units between the two faces of a film of the insulator. The film was melted and quenched alone by the learned potential PET-MAD, with every mass set to 25 u, and four hydrogens on each face, which extra anions balance (two H₂O in an oxide). Restraints kept it within 21 Å, the anions apart, and each hydrogen on an anion near its face. That potential, with D3's dispersion, laid the sheet on the film and set the stack's height. Then r²SCAN+rVV10 relaxed its atoms for up to about eight steps at Γ, and r²SCAN at one other k-point lined up the sheet and the film's middle by the potentials at their atoms. The insulator's edges are medians over 6 cells of the glass alone, which PET-MAD quenched and r²SCAN relaxed. They are from PBE0 with 1/ε∞ of exact exchange, in one snapshot of PET-MAD's zero-point and 300 K vibrations. The sheet is cut from the 2H crystal, as r²SCAN+rVV10 relaxes that. Its edges are the free sheet's in HSE06, each moved as spin–orbit coupling moves r²SCAN's. The code is our DFT code, but for the crystal, the spin–orbit shifts and the glass's ε∞, which are VASP's.", "check_against_measurements": {"summary": "This method failed its check, against 20 barriers for holes by photoemission on MoS₂ and WS₂ of one or more layers. A change of insulator was 1.31 eV off (root mean square), where 0.5 was allowed and predicting no change gives 1.28. The values were 1.0 eV off, and the worst, one each of TiO₂ and ZnO, 2.5 eV. Three changes of channel on silica were 0.95 eV off, against 0.57. Six conduction edges by internal photoemission were from 0.4 eV too low to 1.4 eV too high. These figures are from before hydrogen was tethered to the anions in the melt. The channel's gap, which the barrier for electrons subtracts, is unchecked, as are the density, the permittivity and the bonds.", "properties": {}}, "caveats": ["The barriers rest on the dipoles of the film's faces, which the potential and the assumed amount of hydrogen set, and the standard errors leave that out. The potential feels no long-range field, and nothing keeps a film unpolarised. So a stack's barriers are for the film's middle, between faces whose own can differ by 2 eV. An insulator that is grown on a sheet may meet it quite differently, and its screening of the sheet's gap isn't included.", "A stack has a gap if r²SCAN gives it over 0.3 eV at its one k-point. The others are averaged in, and the mean is unsound if they are the majority.", "By our own rule, a cell is partly crystallised if its cations' strongest Bragg peak is over half a perfect crystal's. Glassy ones have 0.15 to 0.4 of it, and some lie between.", "The hybrid's gaps of these glasses can miss those of real films by about 2 eV either way. Silica's is 9.9 eV against a measured 8.9 (Afanas'ev and Stesmans, 2000).", "The quick quench leaves defects in some films, such as molecules of water, or silicon with under four anions."], "against_photoemission": "This very pair wasn't compared. In the check's Al₂O₃ on monolayer WS₂, the barrier for holes is 0.32 eV above one group's measured value. This design may miss by another amount.", "this_stack": {"electron_barrier_ev": 2.51, "hole_barrier_ev": 2.256, "r2scan_gap_at_one_k_point_ev": 2.179}, "mean_of_all_stacks": {"electron_barrier_ev": 2.429, "hole_barrier_ev": 2.337, "percent_with_a_gap": 100.0}, "partly_crystallised": false, "strongest_bragg_peak_of_the_cations": 0.244, "closest_pair_across_without_hydrogen": {"atoms": "S–O", "angstrom": 2.87}, "hydrogens_on_no_anion": 0, "oxygens_with_two_or_more_hydrogens": 0, "quench_ps": 14.7, "structure_from_learned_potential": {"lattice_angstrom": [[10.97, 0.0, 0.0], [-5.485, 9.5, 0.0], [0.0, 0.0, 24.662]], "sites_fractional": [["W", 0.1589, 0.6484, 0.0681], ["S", 0.827, 0.3179, 0.0055], ["S", 0.8256, 0.3165, 0.1321], ["W", 0.3263, 0.9848, 0.0679], ["S", 0.9926, 0.6507, 0.0062], ["S", 0.9941, 0.6509, 0.1319], ["W", 0.1599, 0.1511, 0.0688], ["S", 0.8253, 0.8156, 0.0065], ["S", 0.8274, 0.8184, 0.1326], ["W", 0.3267, 0.4839, 0.0687], ["S", 0.9931, 0.1518, 0.0059], ["S", 0.9932, 0.1508, 0.1323], ["W", 0.4951, 0.8172, 0.068], ["S", 0.1599, 0.4833, 0.0051], ["S", 0.1604, 0.4847, 0.1323], ["W", 0.4925, 0.3175, 0.0687], ["S", 0.1584, 0.9835, 0.0051], ["S", 0.1613, 0.9847, 0.1319], ["W", 0.6593, 0.65, 0.0697], ["S", 0.3264, 0.3173, 0.0051], ["S", 0.3265, 0.3174, 0.1321], ["W", 0.8269, 0.9845, 0.0689], ["S", 0.4944, 0.6505, 0.0053], ["S", 0.4927, 0.6516, 0.1325], ["W", 0.6602, 0.1504, 0.0682], ["S", 0.3276, 0.8174, 0.0052], ["S", 0.3251, 0.8151, 0.1292], ["W", 0.826, 0.4833, 0.0693], ["S", 0.4936, 0.1513, 0.0049], ["S", 0.4933, 0.1514, 0.131], ["W", 0.9935, 0.8178, 0.0692], ["S", 0.6599, 0.4842, 0.0059], ["S", 0.6593, 0.4829, 0.1327], ["W", 0.9935, 0.3178, 0.0691], ["S", 0.6615, 0.9842, 0.0048], ["S", 0.6597, 0.9843, 0.1317], ["O", 0.6152, 0.9581, 0.7875], ["Mg", 0.2807, 0.6713, 0.725], ["Mg", 0.1834, 0.4271, 0.3135], ["O", 0.4497, 0.5324, 0.6572], ["O", 0.6132, 0.0194, 0.6171], ["Mg", 0.2716, 0.9668, 0.4854], ["O", 0.5559, 0.3705, 0.7341], ["O", 0.8758, 0.9348, 0.327], ["O", 0.8384, 0.434, 0.3354], ["Al", 0.1914, 0.6129, 0.4098], ["O", 0.362, 0.6883, 0.4306], ["Al", 0.1384, 0.586, 0.6127], ["O", 0.8782, 0.7686, 0.5436], ["O", 0.1696, 0.4617, 0.7356], ["Al", 0.4431, 0.0995, 0.2699], ["O", 0.7268, 0.2226, 0.4053], ["O", 0.3595, 0.2017, 0.7936], ["O", 0.6145, 0.9384, 0.4092], ["Mg", 0.0026, 0.8822, 0.7556], ["Al", 0.3051, 0.0296, 0.378], ["O", 0.0565, 0.8386, 0.8242], ["O", 0.3594, 0.1912, 0.2501], ["O", 0.3061, 0.7011, 0.5822], ["Al", 0.2974, 0.8578, 0.5768], ["O", 0.3674, 0.4237, 0.3202], ["Al", 0.6669, 0.9272, 0.8534], ["Al", 0.0054, 0.3502, 0.6931], ["Mg", 0.0057, 0.624, 0.8377], ["Al", 0.041, 0.9269, 0.5597], ["Al", 0.6301, 0.3984, 0.5333], ["Al", 0.2807, 0.2813, 0.8317], ["O", 0.2135, 0.9924, 0.7351], ["O", 0.1613, 0.6909, 0.6706], ["Al", 0.5944, 0.1037, 0.5577], ["O", 0.2879, 0.1729, 0.361], ["Al", 0.8445, 0.363, 0.6083], ["O", 0.9411, 0.0053, 0.7839], ["Al", 0.174, 0.4676, 0.8092], ["O", 0.669, 0.5959, 0.2779], ["O", 0.6755, 0.0942, 0.4995], ["O", 0.6134, 0.5116, 0.5769], ["O", 0.8743, 0.6922, 0.3924], ["O", 0.8576, 0.9564, 0.4765], ["O", 0.177, 0.109, 0.8608], ["O", 0.0978, 0.9376, 0.6273], ["O", 0.1679, 0.7051, 0.3539], ["Mg", 0.0416, 0.2639, 0.5694], ["Al", 0.9639, 0.1166, 0.3293], ["O", 0.6823, 0.7688, 0.8501], ["O", 0.9323, 0.9729, 0.9024], ["Al", 0.229, 0.0064, 0.8149], ["Mg", 0.8766, 0.7954, 0.867], ["O", 0.0547, 0.6221, 0.4469], ["O", 0.3531, 0.9753, 0.3216], ["Mg", 0.4951, 0.6201, 0.3021], ["O", 0.9904, 0.7507, 0.7066], ["Al", 0.7575, 0.2508, 0.333], ["O", 0.3667, 0.471, 0.8319], ["Al", 0.2773, 0.2382, 0.5135], ["Al", 0.8559, 0.2654, 0.8158], ["O", 0.4665, 0.8061, 0.6899], ["Al", 0.6665, 0.3952, 0.7904], ["Al", 0.9996, 0.1022, 0.8478], ["O", 0.5341, 0.8182, 0.2889], ["O", 0.4995, 0.0931, 0.7226], ["O", 0.6154, 0.7024, 0.4786], ["Mg", 0.2556, 0.3874, 0.6801], ["O", 0.6166, 0.4796, 0.8423], ["Mg", 0.7862, 0.4292, 0.413], ["O", 0.0004, 0.4358, 0.8318], ["O", 0.1171, 0.2813, 0.8244], ["O", 0.1529, 0.0539, 0.5061], ["Mg", 0.6917, 0.6056, 0.4337], ["O", 0.3316, 0.9413, 0.6416], ["O", 0.1437, 0.913, 0.4129], ["Al", 0.5872, 0.072, 0.4361], ["Mg", 0.4059, 0.3594, 0.3936], ["Al", 0.0478, 0.7306, 0.3941], ["O", 0.6087, 0.224, 0.2945], ["O", 0.8304, 0.1109, 0.854], ["O", 0.3704, 0.9671, 0.824], ["Al", 0.1584, 0.8595, 0.676], ["O", 0.8525, 0.6123, 0.8884], ["Al", 0.7533, 0.8232, 0.5199], ["Al", 0.2797, 0.2432, 0.2972], ["Mg", 0.3237, 0.7937, 0.2982], ["O", 0.2772, 0.6648, 0.8058], ["O", 0.1115, 0.2292, 0.2908], ["Mg", 0.8454, 0.1232, 0.4607], ["O", 0.6102, 0.7058, 0.3698], ["Al", 0.489, 0.9727, 0.6706], ["O", 0.8177, 0.1373, 0.3156], ["O", 0.9566, 0.044, 0.5861], ["O", 0.8387, 0.5278, 0.7763], ["Mg", 0.4292, 0.3735, 0.6031], ["Al", 0.3903, 0.1825, 0.7236], ["Mg", 0.4788, 0.7133, 0.6168], ["O", 0.7605, 0.4957, 0.485], ["O", 0.7881, 0.9655, 0.6881], ["Mg", 0.9636, 0.6326, 0.5155], ["O", 0.8715, 0.2177, 0.6162], ["Al", 0.3452, 0.8036, 0.8552], ["O", 0.1817, 0.721, 0.8905], ["O", 0.5787, 0.642, 0.755], ["O", 0.1414, 0.8206, 0.541], ["O", 0.8906, 0.4305, 0.6768], ["O", 0.6751, 0.2421, 0.8121], ["O", 0.6787, 0.2901, 0.5748], ["Al", 0.5729, 0.527, 0.7037], ["Al", 0.7916, 0.0161, 0.6179], ["O", 0.2312, 0.2813, 0.5764], ["O", 0.434, 0.9549, 0.2328], ["O", 0.739, 0.5918, 0.6757], ["O", 0.6052, 0.4348, 0.389], ["O", 0.0634, 0.2069, 0.6907], ["O", 0.4221, 0.0575, 0.4309], ["Mg", 0.7537, 0.6822, 0.6077], ["O", 0.1271, 0.4289, 0.6336], ["Mg", 0.6912, 0.9324, 0.3378], ["O", 0.9761, 0.5195, 0.5758], ["Mg", 0.6566, 0.4205, 0.3133], ["O", 0.8855, 0.2337, 0.7474], ["Al", 0.916, 0.095, 0.7301], ["Al", 0.8737, 0.5719, 0.707], ["O", 0.4191, 0.9973, 0.5389], ["Al", 0.116, 0.315, 0.4361], ["O", 0.277, 0.3271, 0.4544], ["Al", 0.5402, 0.7563, 0.4261], ["Al", 0.5512, 0.5984, 0.8243], ["O", 0.2774, 0.5981, 0.2693], ["O", 0.684, 0.8251, 0.5877], ["O", 0.0082, 0.1537, 0.4002], ["O", 0.4494, 0.2779, 0.5258], ["O", 0.1384, 0.4414, 0.3881], ["O", 0.5068, 0.865, 0.8864], ["Mg", 0.1392, 0.1275, 0.637], ["O", 0.0132, 0.2867, 0.4932], ["Mg", 0.6269, 0.8338, 0.7336], ["Mg", 0.7905, 0.74, 0.3344], ["O", 0.3334, 0.2476, 0.67], ["Mg", 0.0231, 0.9968, 0.4356], ["Al", 0.5395, 0.0663, 0.7902], ["H", 0.267, 0.5835, 0.2306], ["H", 0.6955, 0.6088, 0.2402], ["H", 0.4329, 0.9509, 0.1942], ["H", 0.538, 0.8665, 0.2554], ["H", 0.1713, 0.7543, 0.9252], ["H", 0.0118, 0.9946, 0.9254], ["H", 0.7041, 0.5256, 0.8669], ["H", 0.8564, 0.5899, 0.9259]]}, "structure_after_r2scan": {"lattice_angstrom": [[10.97, 0.0, 0.0], [-5.485, 9.5, 0.0], [0.0, 0.0, 24.662]], "sites_fractional": [["W", 0.1611, 0.6533, 0.069], ["S", 0.8277, 0.321, 0.0055], ["S", 0.8265, 0.3193, 0.1331], ["W", 0.3273, 0.9867, 0.0693], ["S", 0.9939, 0.654, 0.0068], ["S", 0.9944, 0.653, 0.1334], ["W", 0.1609, 0.1542, 0.0695], ["S", 0.8262, 0.8182, 0.0068], ["S", 0.8272, 0.8205, 0.1337], ["W", 0.3273, 0.4868, 0.0689], ["S", 0.9943, 0.1548, 0.006], ["S", 0.9945, 0.1541, 0.1333], ["W", 0.4943, 0.8203, 0.0689], ["S", 0.1604, 0.4866, 0.0052], ["S", 0.161, 0.4869, 0.1327], ["W", 0.4932, 0.3206, 0.0691], ["S", 0.1599, 0.9862, 0.006], ["S", 0.1617, 0.9878, 0.1335], ["W", 0.6601, 0.6532, 0.0701], ["S", 0.3267, 0.3201, 0.0052], ["S", 0.3272, 0.321, 0.133], ["W", 0.8285, 0.9873, 0.0693], ["S", 0.4948, 0.6538, 0.0055], ["S", 0.4928, 0.6535, 0.1332], ["W", 0.6607, 0.1539, 0.0686], ["S", 0.3285, 0.8207, 0.0057], ["S", 0.3259, 0.8185, 0.1323], ["W", 0.8267, 0.4863, 0.0698], ["S", 0.4934, 0.1536, 0.0051], ["S", 0.4939, 0.1553, 0.1319], ["W", 0.9939, 0.8204, 0.0703], ["S", 0.6603, 0.4874, 0.006], ["S", 0.6597, 0.4859, 0.1335], ["W", 0.9938, 0.3203, 0.0694], ["S", 0.662, 0.9869, 0.0053], ["S", 0.6617, 0.9873, 0.1321], ["O", 0.6133, 0.9579, 0.7881], ["Mg", 0.2809, 0.6714, 0.7259], ["Mg", 0.1792, 0.4229, 0.3122], ["O", 0.4495, 0.5334, 0.6575], ["O", 0.6111, 0.0169, 0.6168], ["Mg", 0.271, 0.9664, 0.4837], ["O", 0.5562, 0.3712, 0.7341], ["O", 0.8724, 0.9308, 0.3228], ["O", 0.8373, 0.4296, 0.3363], ["Al", 0.1891, 0.6071, 0.4113], ["O", 0.3618, 0.6799, 0.4289], ["Al", 0.1387, 0.5855, 0.6128], ["O", 0.8774, 0.7679, 0.5433], ["O", 0.1693, 0.4619, 0.737], ["Al", 0.443, 0.0994, 0.2678], ["O", 0.7268, 0.2177, 0.406], ["O", 0.359, 0.2031, 0.7935], ["O", 0.6116, 0.9337, 0.4079], ["Mg", 0.0031, 0.8844, 0.7545], ["Al", 0.3008, 0.0211, 0.3737], ["O", 0.0567, 0.8409, 0.8238], ["O", 0.3598, 0.1912, 0.2464], ["O", 0.3053, 0.7011, 0.5818], ["Al", 0.2965, 0.858, 0.576], ["O", 0.3648, 0.4214, 0.318], ["Al", 0.6652, 0.928, 0.8537], ["Al", 0.0065, 0.3525, 0.6942], ["Mg", 0.0065, 0.6253, 0.8367], ["Al", 0.0402, 0.9262, 0.56], ["Al", 0.6292, 0.3958, 0.5337], ["Al", 0.2804, 0.282, 0.8319], ["O", 0.2148, 0.9939, 0.7349], ["O", 0.1628, 0.6906, 0.6708], ["Al", 0.5934, 0.1012, 0.5572], ["O", 0.2913, 0.1697, 0.3574], ["Al", 0.8433, 0.3607, 0.6086], ["O", 0.9405, 0.0064, 0.7841], ["Al", 0.1732, 0.4676, 0.8106], ["O", 0.6729, 0.5944, 0.2789], ["O", 0.6724, 0.0878, 0.4991], ["O", 0.6145, 0.508, 0.5784], ["O", 0.8737, 0.6878, 0.3937], ["O", 0.8561, 0.9546, 0.4754], ["O", 0.1779, 0.1096, 0.8613], ["O", 0.0965, 0.9361, 0.6278], ["O", 0.1667, 0.702, 0.3567], ["Mg", 0.0394, 0.261, 0.5684], ["Al", 0.9611, 0.1123, 0.3272], ["O", 0.6818, 0.7702, 0.8504], ["O", 0.9374, 0.9739, 0.903], ["Al", 0.2295, 0.0083, 0.8143], ["Mg", 0.8763, 0.7968, 0.8652], ["O", 0.0552, 0.6199, 0.4489], ["O", 0.3365, 0.9643, 0.3139], ["Mg", 0.5019, 0.6158, 0.3041], ["O", 0.9933, 0.7496, 0.7077], ["Al", 0.7551, 0.2465, 0.3337], ["O", 0.3664, 0.4713, 0.8335], ["Al", 0.2762, 0.237, 0.513], ["Al", 0.8554, 0.2664, 0.8167], ["O", 0.4655, 0.8069, 0.6906], ["Al", 0.6662, 0.3955, 0.7905], ["Al", 0.9987, 0.103, 0.8479], ["O", 0.5201, 0.8062, 0.29], ["O", 0.4994, 0.0937, 0.7225], ["O", 0.6146, 0.7005, 0.4791], ["Mg", 0.2554, 0.3874, 0.6809], ["O", 0.6175, 0.481, 0.8425], ["Mg", 0.7859, 0.4253, 0.4141], ["O", 0.0002, 0.4362, 0.8334], ["O", 0.1169, 0.2818, 0.8258], ["O", 0.1521, 0.0526, 0.506], ["Mg", 0.6907, 0.602, 0.4348], ["O", 0.3316, 0.9418, 0.6409], ["O", 0.1417, 0.912, 0.4115], ["Al", 0.5846, 0.0662, 0.4357], ["Mg", 0.4036, 0.3537, 0.3924], ["Al", 0.0471, 0.7277, 0.3962], ["O", 0.6029, 0.2207, 0.2976], ["O", 0.8295, 0.1106, 0.8548], ["O", 0.3708, 0.9688, 0.8244], ["Al", 0.1595, 0.8592, 0.676], ["O", 0.8547, 0.616, 0.8883], ["Al", 0.753, 0.823, 0.5197], ["Al", 0.2788, 0.2409, 0.2944], ["Mg", 0.3138, 0.7798, 0.3013], ["O", 0.2759, 0.6648, 0.8073], ["O", 0.1094, 0.2249, 0.2887], ["Mg", 0.8426, 0.1209, 0.4593], ["O", 0.614, 0.7056, 0.3701], ["Al", 0.4884, 0.973, 0.6704], ["O", 0.8139, 0.1331, 0.3143], ["O", 0.9563, 0.0421, 0.586], ["O", 0.8388, 0.5274, 0.7767], ["Mg", 0.4277, 0.3732, 0.6031], ["Al", 0.3903, 0.1834, 0.7235], ["Mg", 0.4779, 0.7144, 0.6168], ["O", 0.7595, 0.4933, 0.4855], ["O", 0.7868, 0.9658, 0.6883], ["Mg", 0.9617, 0.6313, 0.5166], ["O", 0.8698, 0.2152, 0.6151], ["Al", 0.3449, 0.8056, 0.8557], ["O", 0.1813, 0.7271, 0.8914], ["O", 0.5764, 0.6412, 0.7556], ["O", 0.1401, 0.8208, 0.5408], ["O", 0.8893, 0.429, 0.6773], ["O", 0.6742, 0.2423, 0.8126], ["O", 0.678, 0.2871, 0.5743], ["Al", 0.5728, 0.5277, 0.7039], ["Al", 0.7915, 0.0155, 0.6176], ["O", 0.2304, 0.2811, 0.5757], ["O", 0.4656, 0.977, 0.2277], ["O", 0.7402, 0.5954, 0.6768], ["O", 0.6033, 0.4322, 0.3896], ["O", 0.062, 0.2071, 0.691], ["O", 0.4183, 0.0464, 0.4265], ["Mg", 0.7535, 0.6813, 0.6078], ["O", 0.1268, 0.4288, 0.6346], ["Mg", 0.6873, 0.9263, 0.3363], ["O", 0.9751, 0.5183, 0.5767], ["Mg", 0.6581, 0.419, 0.315], ["O", 0.8859, 0.2351, 0.7484], ["Al", 0.9144, 0.0958, 0.7302], ["Al", 0.8737, 0.5718, 0.7073], ["O", 0.418, 0.9964, 0.5374], ["Al", 0.1133, 0.3095, 0.4344], ["O", 0.2734, 0.3202, 0.4526], ["Al", 0.5406, 0.7533, 0.4261], ["Al", 0.5501, 0.5986, 0.8249], ["O", 0.2522, 0.5916, 0.2677], ["O", 0.6839, 0.8254, 0.5876], ["O", 0.0069, 0.1493, 0.3978], ["O", 0.4489, 0.2777, 0.5243], ["O", 0.1345, 0.4369, 0.3873], ["O", 0.506, 0.8665, 0.8878], ["Mg", 0.1376, 0.1267, 0.6371], ["O", 0.0117, 0.2817, 0.4917], ["Mg", 0.626, 0.8338, 0.7339], ["Mg", 0.7948, 0.7392, 0.3354], ["O", 0.332, 0.2479, 0.6702], ["Mg", 0.0237, 0.997, 0.436], ["Al", 0.5391, 0.0674, 0.7901], ["H", 0.2528, 0.5808, 0.2291], ["H", 0.7017, 0.6076, 0.2415], ["H", 0.5385, 0.0103, 0.2009], ["H", 0.522, 0.8572, 0.2573], ["H", 0.1671, 0.7784, 0.9199], ["H", 0.0259, 0.996, 0.9198], ["H", 0.7048, 0.5274, 0.8667], ["H", 0.8629, 0.595, 0.9255]]}, "definitions": "The barrier for holes is the channel's valence edge less the insulator's, and that for electrons is the insulator's conduction edge less the channel's. By our own rule, the glass's valence edge passes over one filled level for every 20 anions, which in oxides usually puts it 0.2 to 0.7 eV under the highest, and with nitrogen can put it further. Its conduction edge passes over up to as many empty levels that are spread over fewer than ten atoms.", "run_times": ["r²SCAN and HSE06 on the channel in our DFT code, 2 runs (3 to 12 atoms): 22 to 28 s each on 16 vCPUs (AMD EPYC, Intel Xeon).", "melt, quench and vibrations of the glass with PET-MAD, 6 runs (131 atoms): 1,795 to 3,274 s each on 4 vCPUs (AMD EPYC, Intel Xeon).", "r²SCAN relaxation of the glass in our DFT code, 6 runs (131 atoms): 74 to 202 s each on 16 vCPUs (AMD EPYC, Intel Xeon).", "levels of the glass in our DFT code, once with HSE06 and twice with dielectric-dependent PBE0, 6 runs (131 atoms): 227 to 406 s each on 16 vCPUs (AMD EPYC).", "melt and quench of the film with PET-MAD, 16 runs (150 atoms): 1,201 to 4,047 s each on 4 vCPUs (AMD EPYC, Intel Xeon).", "relaxation of the sheet on the film with PET-MAD and D3, 16 runs (186 atoms): 597 to 1,230 s each on 4 vCPUs (AMD EPYC).", "r²SCAN+rVV10 relaxation of the stack in our DFT code, 16 runs (186 atoms): 49 to 216 s each on 16 vCPUs (AMD EPYC, Intel Xeon)."]}